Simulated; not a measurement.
{"formula": "PdPt2Te6", "space_group": "P-31m", "property": "relaxed structure and formation energy", "method": {"name": "r²SCAN+rVV10", "program": "our DFT code", "known_error": "On layered crystals in our tests, it missed measured formation enthalpies by 0.08 eV per atom and volumes by 1.9% on average. Its competing phases and elements may have used any of our builds. Put on one zero, their energies agreed within 0.13 meV per atom in nine of ten, but about one magnetic run in fifty ended in another state."}, "notes": ["A learned potential took the relaxation's first steps, and DFT finished it. No distortion of lower symmetry was looked for, except any that an order of spins or orbitals brings, so the crystal may be unstable against one.", "The values with spin–orbit coupling rest on a further run, with no atom moved. All the others leave it out. In our tests on six compounds, our DFT code and VASP differed by 0.01 eV per atom on average in the coupling's effect on the formation energy.", "The hull is built from a list of measured and predicted phases of these elements, in the same method. Most of those were relaxed by a learned potential and then loosely by DFT, which in a few left the potential's cell as it was.", "In our tests the cohesive energies of 22 transition metals missed by 0.4 eV per atom on average, and a compound carries its elements' errors in proportion.", "The states at the Fermi level are averaged over about 0.1 eV.", "The formation energy is relative to fcc Pd (ferromagnetic in r²SCAN+rVV10, unlike the real metal; the moments lower that metal by about 10 meV per Pd atom), fcc Pt and trigonal Te.", "Our list of phases has no other structure of this formula, so none was compared."], "structure": {"cell": {"a": 7.01, "c": 5.254}, "sites": [["Pd", "1a", 0, 0, 0], ["Pt", "2c", "1/3", "2/3", 0], ["Te", "6k", 0.3359, 0, 0.2595]], "relaxed_in": "r²SCAN+rVV10", "before_relaxation": {"source": "a calculated one from the Alexandria database", "space_group": "P-31m", "cell": {"a": 7.084, "c": 5.292}, "sites": [["Pd", "1a", 0, 0, 0], ["Pt", "2c", "1/3", "2/3", 0], ["Te", "6k", 0.336, 0, 0.2587]]}}, "values": {"formation_energy_eV_per_atom": -0.402, "energy_above_hull_meV_per_atom": 0, "cohesive_energy_eV_per_atom": 3.93, "band_gap_eV": 0.0, "states_at_fermi_level_per_eV_per_atom": 0.39, "unenhanced_sommerfeld_coefficient_mJ_per_K2_per_mol_of_atoms": 0.92, "density_g_per_cm3": 9.38, "volume_Å3_per_atom": 24.84, "magnetic_order": "none", "formation_energy_with_spin_orbit_eV_per_atom": -0.382, "band_gap_with_spin_orbit_eV": 0.0, "states_at_fermi_level_with_spin_orbit_per_eV_per_atom": 0.41, "dimensions_of_bonding": 2, "is_polar": false, "nearest_neighbours_Å": {"Pt–Te": 2.7, "Pd–Te": 2.72}, "neighbours": {"Pd": "6 Te at 2.72 Å [PdTe₆ octahedron, angles 83 to 97°]", "Pt": "6 Te at 2.70 Å [PtTe₆ octahedron, angles 83 to 97°]", "Te": "2 Pt at 2.70 Å and 1 Pd at 2.72 Å"}, "lowest_mixture_of_other_formulas": [{"formula": "PtTe2", "space_group": "P-3m1", "share_of_atoms": 0.667, "formation_energy_eV_per_atom": -0.427, "structure_is_from": "the Materials Project"}, {"formula": "PdTe2", "space_group": "P-3m1", "share_of_atoms": 0.333, "formation_energy_eV_per_atom": -0.349, "structure_is_from": "the Materials Project"}], "energy_above_that_mixture_meV_per_atom": -1}, "notes_on_the_results": {"notes": ["Through its 6 Te, Pd shares edges with 6 Pt. Through its 6 Te, Pt shares edges with 3 Pd and 3 Pt.", "The strongest bonds, judged by their lengths, form layers, and the shortest contact between those is Te–Te at 3.42 Å.", "The relaxed crystal is itself among the listed phases, one from Alexandria.", "No lower state came from starting with parallel or opposed spins."]}, "run_times": {"relaxation_and_ground_state": ["The learned potential PET-MAD, first guess at the structure, which DFT may not use (9 atoms): 11 s on 4 vCPUs (AMD EPYC).", "Our DFT code, r²SCAN+rVV10 single point, 7 runs (9 atoms): from 8 s (200 k-points, light settings) to 15 s (175 k-points, spin-polarised, light settings) on 4 vCPUs (AMD EPYC), summing to 82 s.", "Our DFT code, r²SCAN+rVV10 single point, 3 runs (18 atoms, spin-polarised, light settings): from 10 s (100 k-points) to 25 s (96 k-points) on 16 vCPUs (AMD EPYC), summing to 54 s.", "Our DFT code, r²SCAN+rVV10 relaxation, 2 runs (9 atoms): 18 s (162 k-points, 7 steps) and 18 s (490 k-points, 5 steps) on 16 vCPUs (AMD EPYC).", "Our DFT code, r²SCAN+rVV10 single point with band energies (9 atoms, 288 k-points, bands at 157 k-points): 10 s on 16 vCPUs (AMD EPYC).", "Our DFT code, r²SCAN+rVV10 single point with density of states (9 atoms, 96 k-points, 768-point k-mesh for the density of states): 6 s on 16 vCPUs (AMD EPYC).", "Our DFT code, r²SCAN+rVV10+SOC single point with density of states (9 atoms, 96 k-points, 768-point k-mesh for the density of states): 26 s on 16 vCPUs (AMD EPYC).", "Together these used 41 vCPU-minutes."]}}